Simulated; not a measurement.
{"formula": "BaZr2F10", "space_group": "C2/c", "property": "band gap", "method": {"name": "HSE06, without phonons or spin–orbit coupling, but for the values that name the coupling", "program": "dft"}, "notes": ["Coordinates of k are in the reciprocal axes of the conventional cell."], "values": {"band_gap_eV": 8.3, "gap_type": "direct", "valence_top_at": "Γ", "conduction_bottom_at": "Γ", "least_direct_gap_eV": 8.3, "band_gap_with_spin_orbit_eV": 8.29}, "structure": {"cell": {"a": 6.074, "b": 15.644, "c": 8.779, "beta": 106.65}, "sites": [["Ba", "4e", 0, 0.0699, 0.25], ["Zr", "8f", 0.1874, 0.3447, 0.0972], ["F", "4e", 0, 0.2988, 0.25], ["F", "4e", 0, 0.7987, 0.25], ["F", "8f", 0.1121, 0.3602, 0.5636], ["F", "8f", 0.1487, 0.2068, 0.0701], ["F", "8f", 0.194, 0.0552, 1.0001], ["F", "8f", 0.2412, 0.4328, 0.2663]], "relaxed_in": "r²SCAN", "starting_structure": "a measured one from the Crystallography Open Database"}, "ground_state": {"method": "r²SCAN", "program": "dft", "energy_above_hull_meV_per_atom": 14, "band_gap_eV": 6.79, "magnetic_order": "none"}, "notes_on_the_results": {"notes": ["The valence bands are as high at a point near k = (0.39, 0, 0), to within 0.01 eV.", "The gap with spin–orbit coupling is HSE06's, less the 0.01 eV that the coupling takes from the gap in r²SCAN on this structure."], "on_the_method": {"known_error": "In our tests on 19 halides to which it gave over 6 eV, HSE06 was 2 eV narrower than the measured gap on average."}}, "run_times": {"this_property": ["HSE06 single point with band energies (26 atoms, 12 k-points, bands at 2 k-points): 17 s on 16 vCPUs (AMD EPYC).", "r²SCAN+SOC single point with band energies (26 atoms, 24 k-points, with a search for the band edges over many further k-points): 22 s on 16 vCPUs (AMD EPYC).", "Together these used 10 vCPU-minutes.", "Of these, the runs added for a study of the band edges with spin–orbit coupling (methods run: r²SCAN+SOC) used 5.9 vCPU-minutes.", "A calculation may also rest on runs that weren't added for it."]}}